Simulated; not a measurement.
{"formula": "Ba2SeS", "space_group": "R-3m", "property": "point defect", "of": {"defect": "Se vacancy"}, "method": {"name": "HSE06 supercell at one k-point, with the atoms held where r²SCAN+rVV10 left them after a search in PBEsol, and corrected for its size", "program": "VASP 6.6.1, with our DFT code for the band gap and the permittivities, and pydefect 0.10.1 for the correction", "known_error": "Seven anion vacancies' levels were 0.5 eV from measured ones on average."}, "notes": ["Charges from +2 to 0 were calculated, in a supercell of 48 atoms whose images lie 12.2 Å apart. There, at one mean-value k-point, away from Γ, VASP relaxed five defect structures with PBEsol, and then, with r²SCAN+rVV10, the best at each charge that the defect held. A relaxation stops, often at its first step in the second functional, once it is predicted to gain under 4 meV more in the first or 8 meV in the second, and that gain is counted. One that runs out of steps may have up to 50 meV left. The size correction (after Kumagai and Oba) uses a static permittivity of 12.3 to 12.4 by axis.", "The remaining notes are on the crystal's structure and ground state.", "The gap in r²SCAN+rVV10 is typically 20 to 30% too narrow, by our tests."], "caution": "Some of these results are doubtful; see the notes after them.", "values": {"host_band_gap_eV": 2.9, "stable_charges": [2, 1, 0], "further_charges_may_be_stable": true, "transition_levels": [{"charges": "+2/+1", "above_valence_band_eV": 1.81, "below_conduction_band_eV": 1.1}, {"charges": "+1/0", "above_valence_band_eV": 2.88, "below_conduction_band_eV": 0.02}]}, "structure": {"cell": {"a": 4.595, "c": 22.526}, "sites": [["Ba", "6c", 0, 0, 0.2473], ["Se", "3a", 0, 0, 0], ["S", "3b", 0, 0, 0.5]], "relaxed_in": "r²SCAN+rVV10", "starting_structure": "a calculated one from the Alexandria database"}, "ground_state": {"method": "r²SCAN+rVV10", "program": "our DFT code", "energy_above_hull_meV_per_atom": 4, "magnetic_order": "none"}, "notes_on_the_results": {"notes": ["VASP then ran HSE06 on three of the defect's structures and on the perfect cell, with the atoms held. Those are the states that were stable in r²SCAN or might become so, and the hybrid hasn't tested any other charge. The valence-band top is the perfect cell's highest level, moved by r²SCAN's step from its k-point to the true top, and the gap of 2.9 eV is HSE06's by our DFT code.", "As the Fermi level rises through the gap, the defect's charge goes from +2 to +1, then 0. (+2/+1) lies 1.81 eV above the valence-band top and 1.10 eV below the conduction-band bottom. (+1/0) lies 2.88 eV above the valence-band top and 0.02 eV below the conduction-band bottom. No negative state was found to be stable in the gap.", "Counting from the valence-band top, the study from r²SCAN+rVV10's energies, in the same gap, has (+2/+1) at 1.65 eV; (+1/0) at 2.87 eV.", "At a charge of +2, its 6 nearest Ba (at first 3.29 Å away) move about 0.2 Å outwards. At a charge of +1, with one unpaired electron and 76% of the atoms' spin on six Ba, its 6 nearest Ba (at first 3.29 Å away) move about 0.05 Å outwards. At a charge of 0, its 6 nearest Ba (at first 3.29 Å away) move about 0.05 Å inwards.", "No run was made at a negative charge, since the search stops where PBEsol shows no level of the defect's own for more electrons, so such a state isn't ruled out.", "HSE06 often makes so wide a gap too narrow, by a few tenths of an eV or, in the widest, by over 2 eV, so levels may lie further from one edge or both than is given, and one just inside the true gap may be missed."]}, "run_times": {"this_property": ["Our DFT code, r²SCAN single point, 2 runs (4 atoms): 4 s (64 k-points) and 5 s (256 k-points) on 4 vCPUs (AMD EPYC).", "Our DFT code, r²SCAN single point with band energies, 2 runs (4 atoms, 64 k-points): 5 s (bands at 9 k-points) and 6 s (bands at 48 k-points) on 4 vCPUs (AMD EPYC).", "Our DFT code, HSE06 single point (4 atoms, 64 k-points): 10 s on 16 vCPUs (Intel Xeon).", "Our DFT code, r²SCAN single point with band energies (4 atoms, 196 k-points, bands at 4 k-points): 10 s on 4 vCPUs (Intel Xeon).", "Our DFT code, r²SCAN DFPT Γ-point phonons, permittivity and Born charges with their ground state (4 atoms, 108 k-points, further k-points of its own for the field's response): 57 s on 4 vCPUs (Intel Xeon).", "pydefect, finite-size charge corrections, 7 runs: 2 s each on 4 vCPUs, summing to 14 s.", "Its runs, timed or not, include those on the perfect crystal, and the semilocal search for the defect's structures."]}}